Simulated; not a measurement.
{"series": "interstitial O beside site 207 in a stack of Al₂O₃ on GaN(0001), and in stacks of the same bonding, by the channel's share of Al", "what_changes": "the channel's share of Al", "about": "These values are gathered from the members' own records, and the series may have further members that aren't given here. A pair of members is compared in the methods that have both. The methods disagree on it if two put it in opposite orders, each by more than any stated margin, and it's otherwise too close to tell if one is within that margin. Signs are counted likewise. A percentage is null where the mean size is within the margin. Agreement between methods doesn't show that they're right.", "quantities": [{"quantity": "the formation energy of charge −1, in eV, with atoms exchanged with their elements and the Fermi level at the valence edge that each member names", "methods_and_checks": [{"for": ["0%: interstitial O, 3.7 Å into the amorphous Al₂O₃ from interface 1, the Ga face, (0001), of GaN under Al₂O₃ (started beside O207), from the valence edge of GaN"], "about": "Plane-wave PAW DFT, with waves that fade out about a cutoff of 510 eV and end at 561, the one k-point (¼, ¼, ¼) and 0.01 eV of Gaussian smearing. The meta-GGA r²SCAN and the screened hybrid HSE06 each relaxed all the atoms, at a fixed lattice. Each cell is a periodic stack of 200 to 350 atoms or so, and a charge's images are corrected for in a model of layered dielectrics. Each charge has the lowest form that a search found near that site with the charge kept at the defect. Where a level lies outside the stack's gap, one of its charges is only metastable, and may lie several eV over a form that gives its carrier to the bands. A layer's band edges are calculated apart, in the same functional on a k-mesh, and lined up by the potential at its inner atoms. They are the bulk material's, and lack a thin layer's confinement, though a monolayer's are those of the lone sheet. A crystal's have r²SCAN's shift from spin–orbit coupling, which nothing else has, and a glass's lie in the tails of its bands. Against 10 measured levels of dangling bonds at Si and SiC under SiO₂, HSE06 was 0.58 eV off on average (28% of the gap). That failed our check, as it did no better between like cases than predicting no change. On Si its +1/0 levels were on average 0.31 eV too low (28%), and its 0/−1 levels 0.13 eV too high (12%). On SiC those of a C adatom over a second-layer C, which may not be the measured centre, were 2.01 eV too high (62%). On the hollow site, which was tried afterwards, its +1/0 level was 0.43 eV too low (13%), and its 0/−1 level 0.92 eV too high (28%). Against 46 measured levels of main-group defects in bulk crystals, placed in the middle of such stacks' channels, HSE06 gave a value for 43, and was 0.13 eV off on average (7% of the gap). That missed our marks, but beat predicting no change between like cases. Against 24 measured levels of transition metals placed likewise, HSE06 was 0.18 eV off on average (13% of the gap). That passed our check. Against 9 measured levels in insulators, which are less surely assigned, HSE06 gave a value for 7, and was 0.54 eV off on average (8% of the insulator's calculated gap), mostly too low. That missed our marks, but beat predicting no change between like cases. Against 36 measured valence offsets at insulators, HSE06 was 0.73 eV off on average (36% of their size), mostly too low. That missed our marks, but beat predicting no change between like cases. HSE06's isotropic hyperfine couplings were a median of 22% from 9 measured ones. That missed our marks, but beat predicting no change between like cases. On Al₂O₃ on GaN(0001): The disorder of so small a cell leaves a built-in field of about 0.9 V/nm in the film, in HSE06, which shifts its levels with depth. The Al₂O₃ has partly ordered, following the crystal, with its O in five planes, so it is no true glass, though its band edges are taken as the glass's."}, {"for": ["25%: interstitial O, 3.7 Å into the amorphous Al₂O₃ from interface 1, the Ga face, (0001), of Al₀.₂₅Ga₀.₇₅N under Al₂O₃ (started beside O207), from the valence edge of Al₀.₂₅Ga₀.₇₅N"], "about": "Plane-wave PAW DFT, with waves that fade out about a cutoff of 510 eV and end at 561, the one k-point (¼, ¼, ¼) and 0.01 eV of Gaussian smearing. The meta-GGA r²SCAN and the screened hybrid HSE06 each relaxed all the atoms, at a fixed lattice. Each cell is a periodic stack of 200 to 350 atoms or so, and a charge's images are corrected for in a model of layered dielectrics. Each charge has the lowest form that a search found near that site with the charge kept at the defect. Where a level lies outside the stack's gap, one of its charges is only metastable, and may lie several eV over a form that gives its carrier to the bands. A layer's band edges are calculated apart, in the same functional on a k-mesh, and lined up by the potential at its inner atoms. They are the bulk material's, and lack a thin layer's confinement, though a monolayer's are those of the lone sheet. A crystal's have r²SCAN's shift from spin–orbit coupling, which nothing else has, and a glass's lie in the tails of its bands. Against 10 measured levels of dangling bonds at Si and SiC under SiO₂, HSE06 was 0.58 eV off on average (28% of the gap). That failed our check, as it did no better between like cases than predicting no change. On Si its +1/0 levels were on average 0.31 eV too low (28%), and its 0/−1 levels 0.13 eV too high (12%). On SiC those of a C adatom over a second-layer C, which may not be the measured centre, were 2.01 eV too high (62%). On the hollow site, which was tried afterwards, its +1/0 level was 0.43 eV too low (13%), and its 0/−1 level 0.92 eV too high (28%). Against 46 measured levels of main-group defects in bulk crystals, placed in the middle of such stacks' channels, HSE06 gave a value for 43, and was 0.13 eV off on average (7% of the gap). That missed our marks, but beat predicting no change between like cases. Against 24 measured levels of transition metals placed likewise, HSE06 was 0.18 eV off on average (13% of the gap). That passed our check. Against 9 measured levels in insulators, which are less surely assigned, HSE06 gave a value for 7, and was 0.54 eV off on average (8% of the insulator's calculated gap), mostly too low. That missed our marks, but beat predicting no change between like cases. Against 36 measured valence offsets at insulators, HSE06 was 0.73 eV off on average (36% of their size), mostly too low. That missed our marks, but beat predicting no change between like cases. HSE06's isotropic hyperfine couplings were a median of 22% from 9 measured ones. That missed our marks, but beat predicting no change between like cases. On Al₂O₃ on Al₀.₂₅Ga₀.₇₅N(0001): The disorder of so small a cell leaves a built-in field of about 0.6 V/nm in the film, in HSE06, which shifts its levels with depth. The Al₂O₃ has partly ordered, following the crystal, with its O in five planes, so it is no true glass, though its band edges are taken as the glass's."}], "members": [{"member": "0%: interstitial O, 3.7 Å into the amorphous Al₂O₃ from interface 1, the Ga face, (0001), of GaN under Al₂O₃ (started beside O207), from the valence edge of GaN", "HSE06": 1.99, "HISS": 2.38, "r²SCAN": 1.07}, {"member": "25%: interstitial O, 3.7 Å into the amorphous Al₂O₃ from interface 1, the Ga face, (0001), of Al₀.₂₅Ga₀.₇₅N under Al₂O₃ (started beside O207), from the valence edge of Al₀.₂₅Ga₀.₇₅N", "HSE06": 2.24, "HISS": 2.67, "r²SCAN": 1.32}], "agreement": {"margin": 0.05, "all methods": {"on_each_member's_sign": {"agree": 2, "disagree": 0}, "on_each_pair's_order": {"agree": 1, "disagree": 0}}, "HISS against HSE06": {"on_each_member's_sign": {"agree": 2, "disagree": 0}, "on_each_pair's_order": {"agree": 1, "disagree": 0}, "mean_difference": 0.41, "mean_absolute_difference_as_percent_of_the_mean_size": 19.4, "mean_absolute_difference_in_changes_between_members_as_percent_of_their_mean_size": 16.0}, "r²SCAN against HSE06": {"on_each_member's_sign": {"agree": 2, "disagree": 0}, "on_each_pair's_order": {"agree": 1, "disagree": 0}, "mean_difference": -0.92, "mean_absolute_difference_as_percent_of_the_mean_size": 43.5, "mean_absolute_difference_in_changes_between_members_as_percent_of_their_mean_size": 0.0}}}, {"quantity": "the formation energy of charge −2, in eV, with atoms exchanged with their elements and the Fermi level at the valence edge that each member names", "methods_and_checks": [{"for": ["0%: interstitial O, 3.7 Å into the amorphous Al₂O₃ from interface 1, the Ga face, (0001), of GaN under Al₂O₃ (started beside O207), from the valence edge of GaN"], "about": "Plane-wave PAW DFT, with waves that fade out about a cutoff of 510 eV and end at 561, the one k-point (¼, ¼, ¼) and 0.01 eV of Gaussian smearing. The meta-GGA r²SCAN and the screened hybrid HSE06 each relaxed all the atoms, at a fixed lattice. Each cell is a periodic stack of 200 to 350 atoms or so, and a charge's images are corrected for in a model of layered dielectrics. Each charge has the lowest form that a search found near that site with the charge kept at the defect. Where a level lies outside the stack's gap, one of its charges is only metastable, and may lie several eV over a form that gives its carrier to the bands. A layer's band edges are calculated apart, in the same functional on a k-mesh, and lined up by the potential at its inner atoms. They are the bulk material's, and lack a thin layer's confinement, though a monolayer's are those of the lone sheet. A crystal's have r²SCAN's shift from spin–orbit coupling, which nothing else has, and a glass's lie in the tails of its bands. Against 10 measured levels of dangling bonds at Si and SiC under SiO₂, HSE06 was 0.58 eV off on average (28% of the gap). That failed our check, as it did no better between like cases than predicting no change. On Si its +1/0 levels were on average 0.31 eV too low (28%), and its 0/−1 levels 0.13 eV too high (12%). On SiC those of a C adatom over a second-layer C, which may not be the measured centre, were 2.01 eV too high (62%). On the hollow site, which was tried afterwards, its +1/0 level was 0.43 eV too low (13%), and its 0/−1 level 0.92 eV too high (28%). Against 46 measured levels of main-group defects in bulk crystals, placed in the middle of such stacks' channels, HSE06 gave a value for 43, and was 0.13 eV off on average (7% of the gap). That missed our marks, but beat predicting no change between like cases. Against 24 measured levels of transition metals placed likewise, HSE06 was 0.18 eV off on average (13% of the gap). That passed our check. Against 9 measured levels in insulators, which are less surely assigned, HSE06 gave a value for 7, and was 0.54 eV off on average (8% of the insulator's calculated gap), mostly too low. That missed our marks, but beat predicting no change between like cases. Against 36 measured valence offsets at insulators, HSE06 was 0.73 eV off on average (36% of their size), mostly too low. That missed our marks, but beat predicting no change between like cases. HSE06's isotropic hyperfine couplings were a median of 22% from 9 measured ones. That missed our marks, but beat predicting no change between like cases. On Al₂O₃ on GaN(0001): The disorder of so small a cell leaves a built-in field of about 0.9 V/nm in the film, in HSE06, which shifts its levels with depth. The Al₂O₃ has partly ordered, following the crystal, with its O in five planes, so it is no true glass, though its band edges are taken as the glass's."}, {"for": ["25%: interstitial O, 3.7 Å into the amorphous Al₂O₃ from interface 1, the Ga face, (0001), of Al₀.₂₅Ga₀.₇₅N under Al₂O₃ (started beside O207), from the valence edge of Al₀.₂₅Ga₀.₇₅N"], "about": "Plane-wave PAW DFT, with waves that fade out about a cutoff of 510 eV and end at 561, the one k-point (¼, ¼, ¼) and 0.01 eV of Gaussian smearing. The meta-GGA r²SCAN and the screened hybrid HSE06 each relaxed all the atoms, at a fixed lattice. Each cell is a periodic stack of 200 to 350 atoms or so, and a charge's images are corrected for in a model of layered dielectrics. Each charge has the lowest form that a search found near that site with the charge kept at the defect. Where a level lies outside the stack's gap, one of its charges is only metastable, and may lie several eV over a form that gives its carrier to the bands. A layer's band edges are calculated apart, in the same functional on a k-mesh, and lined up by the potential at its inner atoms. They are the bulk material's, and lack a thin layer's confinement, though a monolayer's are those of the lone sheet. A crystal's have r²SCAN's shift from spin–orbit coupling, which nothing else has, and a glass's lie in the tails of its bands. Against 10 measured levels of dangling bonds at Si and SiC under SiO₂, HSE06 was 0.58 eV off on average (28% of the gap). That failed our check, as it did no better between like cases than predicting no change. On Si its +1/0 levels were on average 0.31 eV too low (28%), and its 0/−1 levels 0.13 eV too high (12%). On SiC those of a C adatom over a second-layer C, which may not be the measured centre, were 2.01 eV too high (62%). On the hollow site, which was tried afterwards, its +1/0 level was 0.43 eV too low (13%), and its 0/−1 level 0.92 eV too high (28%). Against 46 measured levels of main-group defects in bulk crystals, placed in the middle of such stacks' channels, HSE06 gave a value for 43, and was 0.13 eV off on average (7% of the gap). That missed our marks, but beat predicting no change between like cases. Against 24 measured levels of transition metals placed likewise, HSE06 was 0.18 eV off on average (13% of the gap). That passed our check. Against 9 measured levels in insulators, which are less surely assigned, HSE06 gave a value for 7, and was 0.54 eV off on average (8% of the insulator's calculated gap), mostly too low. That missed our marks, but beat predicting no change between like cases. Against 36 measured valence offsets at insulators, HSE06 was 0.73 eV off on average (36% of their size), mostly too low. That missed our marks, but beat predicting no change between like cases. HSE06's isotropic hyperfine couplings were a median of 22% from 9 measured ones. That missed our marks, but beat predicting no change between like cases. On Al₂O₃ on Al₀.₂₅Ga₀.₇₅N(0001): The disorder of so small a cell leaves a built-in field of about 0.6 V/nm in the film, in HSE06, which shifts its levels with depth. The Al₂O₃ has partly ordered, following the crystal, with its O in five planes, so it is no true glass, though its band edges are taken as the glass's."}], "members": [{"member": "0%: interstitial O, 3.7 Å into the amorphous Al₂O₃ from interface 1, the Ga face, (0001), of GaN under Al₂O₃ (started beside O207), from the valence edge of GaN", "HSE06": 2.88, "HISS": 3.47, "r²SCAN": 1.53}, {"member": "25%: interstitial O, 3.7 Å into the amorphous Al₂O₃ from interface 1, the Ga face, (0001), of Al₀.₂₅Ga₀.₇₅N under Al₂O₃ (started beside O207), from the valence edge of Al₀.₂₅Ga₀.₇₅N", "HSE06": 3.64, "HISS": 4.29, "r²SCAN": 2.28}], "agreement": {"margin": 0.05, "all methods": {"on_each_member's_sign": {"agree": 2, "disagree": 0}, "on_each_pair's_order": {"agree": 1, "disagree": 0}}, "HISS against HSE06": {"on_each_member's_sign": {"agree": 2, "disagree": 0}, "on_each_pair's_order": {"agree": 1, "disagree": 0}, "mean_difference": 0.62, "mean_absolute_difference_as_percent_of_the_mean_size": 19.0, "mean_absolute_difference_in_changes_between_members_as_percent_of_their_mean_size": 7.9}, "r²SCAN against HSE06": {"on_each_member's_sign": {"agree": 2, "disagree": 0}, "on_each_pair's_order": {"agree": 1, "disagree": 0}, "mean_difference": -1.35, "mean_absolute_difference_as_percent_of_the_mean_size": 41.6, "mean_absolute_difference_in_changes_between_members_as_percent_of_their_mean_size": 1.3}}}, {"quantity": "the formation energy of charge 0, in eV, with atoms exchanged with their elements", "methods_and_checks": [{"for": ["0%: interstitial O, 3.8 Å into the amorphous Al₂O₃ from interface 1, the Ga face, (0001), of GaN under Al₂O₃ (started beside O207), from the valence edge of GaN"], "about": "Plane-wave PAW DFT, with waves that fade out about a cutoff of 510 eV and end at 561, the one k-point (¼, ¼, ¼) and 0.01 eV of Gaussian smearing. The meta-GGA r²SCAN and the screened hybrid HSE06 each relaxed all the atoms, at a fixed lattice. Each cell is a periodic stack of 200 to 350 atoms or so, and a charge's images are corrected for in a model of layered dielectrics. Each charge has the lowest form that a search found near that site with the charge kept at the defect. Where a level lies outside the stack's gap, one of its charges is only metastable, and may lie several eV over a form that gives its carrier to the bands. A layer's band edges are calculated apart, in the same functional on a k-mesh, and lined up by the potential at its inner atoms. They are the bulk material's, and lack a thin layer's confinement, though a monolayer's are those of the lone sheet. A crystal's have r²SCAN's shift from spin–orbit coupling, which nothing else has, and a glass's lie in the tails of its bands. Against 10 measured levels of dangling bonds at Si and SiC under SiO₂, HSE06 was 0.58 eV off on average (28% of the gap). That failed our check, as it did no better between like cases than predicting no change. On Si its +1/0 levels were on average 0.31 eV too low (28%), and its 0/−1 levels 0.13 eV too high (12%). On SiC those of a C adatom over a second-layer C, which may not be the measured centre, were 2.01 eV too high (62%). On the hollow site, which was tried afterwards, its +1/0 level was 0.43 eV too low (13%), and its 0/−1 level 0.92 eV too high (28%). Against 46 measured levels of main-group defects in bulk crystals, placed in the middle of such stacks' channels, HSE06 gave a value for 43, and was 0.13 eV off on average (7% of the gap). That missed our marks, but beat predicting no change between like cases. Against 24 measured levels of transition metals placed likewise, HSE06 was 0.18 eV off on average (13% of the gap). That passed our check. Against 9 measured levels in insulators, which are less surely assigned, HSE06 gave a value for 7, and was 0.54 eV off on average (8% of the insulator's calculated gap), mostly too low. That missed our marks, but beat predicting no change between like cases. Against 36 measured valence offsets at insulators, HSE06 was 0.73 eV off on average (36% of their size), mostly too low. That missed our marks, but beat predicting no change between like cases. HSE06's isotropic hyperfine couplings were a median of 22% from 9 measured ones. That missed our marks, but beat predicting no change between like cases. On Al₂O₃ on GaN(0001): The disorder of so small a cell leaves a built-in field of about 0.9 V/nm in the film, in HSE06, which shifts its levels with depth. The Al₂O₃ has partly ordered, following the crystal, with its O in five planes, so it is no true glass, though its band edges are taken as the glass's."}, {"for": ["25%: interstitial O, 3.8 Å into the amorphous Al₂O₃ from interface 1, the Ga face, (0001), of Al₀.₂₅Ga₀.₇₅N under Al₂O₃ (started beside O207), from the valence edge of Al₀.₂₅Ga₀.₇₅N"], "about": "Plane-wave PAW DFT, with waves that fade out about a cutoff of 510 eV and end at 561, the one k-point (¼, ¼, ¼) and 0.01 eV of Gaussian smearing. The meta-GGA r²SCAN and the screened hybrid HSE06 each relaxed all the atoms, at a fixed lattice. Each cell is a periodic stack of 200 to 350 atoms or so, and a charge's images are corrected for in a model of layered dielectrics. Each charge has the lowest form that a search found near that site with the charge kept at the defect. Where a level lies outside the stack's gap, one of its charges is only metastable, and may lie several eV over a form that gives its carrier to the bands. A layer's band edges are calculated apart, in the same functional on a k-mesh, and lined up by the potential at its inner atoms. They are the bulk material's, and lack a thin layer's confinement, though a monolayer's are those of the lone sheet. A crystal's have r²SCAN's shift from spin–orbit coupling, which nothing else has, and a glass's lie in the tails of its bands. Against 10 measured levels of dangling bonds at Si and SiC under SiO₂, HSE06 was 0.58 eV off on average (28% of the gap). That failed our check, as it did no better between like cases than predicting no change. On Si its +1/0 levels were on average 0.31 eV too low (28%), and its 0/−1 levels 0.13 eV too high (12%). On SiC those of a C adatom over a second-layer C, which may not be the measured centre, were 2.01 eV too high (62%). On the hollow site, which was tried afterwards, its +1/0 level was 0.43 eV too low (13%), and its 0/−1 level 0.92 eV too high (28%). Against 46 measured levels of main-group defects in bulk crystals, placed in the middle of such stacks' channels, HSE06 gave a value for 43, and was 0.13 eV off on average (7% of the gap). That missed our marks, but beat predicting no change between like cases. Against 24 measured levels of transition metals placed likewise, HSE06 was 0.18 eV off on average (13% of the gap). That passed our check. Against 9 measured levels in insulators, which are less surely assigned, HSE06 gave a value for 7, and was 0.54 eV off on average (8% of the insulator's calculated gap), mostly too low. That missed our marks, but beat predicting no change between like cases. Against 36 measured valence offsets at insulators, HSE06 was 0.73 eV off on average (36% of their size), mostly too low. That missed our marks, but beat predicting no change between like cases. HSE06's isotropic hyperfine couplings were a median of 22% from 9 measured ones. That missed our marks, but beat predicting no change between like cases. On Al₂O₃ on Al₀.₂₅Ga₀.₇₅N(0001): The disorder of so small a cell leaves a built-in field of about 0.6 V/nm in the film, in HSE06, which shifts its levels with depth. The Al₂O₃ has partly ordered, following the crystal, with its O in five planes, so it is no true glass, though its band edges are taken as the glass's."}], "members": [{"member": "0%: interstitial O, 3.8 Å into the amorphous Al₂O₃ from interface 1, the Ga face, (0001), of GaN under Al₂O₃ (started beside O207), from the valence edge of GaN", "HSE06": 0.64, "HISS": 0.62, "r²SCAN": 0.5}, {"member": "25%: interstitial O, 3.8 Å into the amorphous Al₂O₃ from interface 1, the Ga face, (0001), of Al₀.₂₅Ga₀.₇₅N under Al₂O₃ (started beside O207), from the valence edge of Al₀.₂₅Ga₀.₇₅N", "HSE06": 0.51, "HISS": 0.44, "r²SCAN": 0.41}], "agreement": {"margin": 0.05, "all methods": {"on_each_member's_sign": {"agree": 2, "disagree": 0}, "on_each_pair's_order": {"agree": 1, "disagree": 0}}, "HISS against HSE06": {"on_each_member's_sign": {"agree": 2, "disagree": 0}, "on_each_pair's_order": {"agree": 1, "disagree": 0}, "mean_difference": -0.045, "mean_absolute_difference_as_percent_of_the_mean_size": 7.8, "mean_absolute_difference_in_changes_between_members_as_percent_of_their_mean_size": 38.5}, "r²SCAN against HSE06": {"on_each_member's_sign": {"agree": 2, "disagree": 0}, "on_each_pair's_order": {"agree": 1, "disagree": 0}, "mean_difference": -0.12, "mean_absolute_difference_as_percent_of_the_mean_size": 20.9, "mean_absolute_difference_in_changes_between_members_as_percent_of_their_mean_size": 30.8}}}, {"quantity": "the level 0/−1, in eV over the valence edge that each member names", "methods_and_checks": [{"for": ["0%: interstitial O, in charge 0, 3.8 Å into the amorphous Al₂O₃ from interface 1, the Ga face, (0001), of GaN under Al₂O₃; in charge −1, 3.7 Å into the amorphous Al₂O₃ from interface 1, the Ga face, (0001), of GaN under Al₂O₃ (started beside O207), from the valence edge of GaN"], "about": "Plane-wave PAW DFT, with waves that fade out about a cutoff of 510 eV and end at 561, the one k-point (¼, ¼, ¼) and 0.01 eV of Gaussian smearing. The meta-GGA r²SCAN and the screened hybrid HSE06 each relaxed all the atoms, at a fixed lattice. Each cell is a periodic stack of 200 to 350 atoms or so, and a charge's images are corrected for in a model of layered dielectrics. Each charge has the lowest form that a search found near that site with the charge kept at the defect. Where a level lies outside the stack's gap, one of its charges is only metastable, and may lie several eV over a form that gives its carrier to the bands. A layer's band edges are calculated apart, in the same functional on a k-mesh, and lined up by the potential at its inner atoms. They are the bulk material's, and lack a thin layer's confinement, though a monolayer's are those of the lone sheet. A crystal's have r²SCAN's shift from spin–orbit coupling, which nothing else has, and a glass's lie in the tails of its bands. Against 10 measured levels of dangling bonds at Si and SiC under SiO₂, HSE06 was 0.58 eV off on average (28% of the gap). That failed our check, as it did no better between like cases than predicting no change. On Si its +1/0 levels were on average 0.31 eV too low (28%), and its 0/−1 levels 0.13 eV too high (12%). On SiC those of a C adatom over a second-layer C, which may not be the measured centre, were 2.01 eV too high (62%). On the hollow site, which was tried afterwards, its +1/0 level was 0.43 eV too low (13%), and its 0/−1 level 0.92 eV too high (28%). Against 46 measured levels of main-group defects in bulk crystals, placed in the middle of such stacks' channels, HSE06 gave a value for 43, and was 0.13 eV off on average (7% of the gap). That missed our marks, but beat predicting no change between like cases. Against 24 measured levels of transition metals placed likewise, HSE06 was 0.18 eV off on average (13% of the gap). That passed our check. Against 9 measured levels in insulators, which are less surely assigned, HSE06 gave a value for 7, and was 0.54 eV off on average (8% of the insulator's calculated gap), mostly too low. That missed our marks, but beat predicting no change between like cases. Against 36 measured valence offsets at insulators, HSE06 was 0.73 eV off on average (36% of their size), mostly too low. That missed our marks, but beat predicting no change between like cases. HSE06's isotropic hyperfine couplings were a median of 22% from 9 measured ones. That missed our marks, but beat predicting no change between like cases. On Al₂O₃ on GaN(0001): The disorder of so small a cell leaves a built-in field of about 0.9 V/nm in the film, in HSE06, which shifts its levels with depth. The Al₂O₃ has partly ordered, following the crystal, with its O in five planes, so it is no true glass, though its band edges are taken as the glass's."}, {"for": ["25%: interstitial O, in charge 0, 3.8 Å into the amorphous Al₂O₃ from interface 1, the Ga face, (0001), of Al₀.₂₅Ga₀.₇₅N under Al₂O₃; in charge −1, 3.7 Å into the amorphous Al₂O₃ from interface 1, the Ga face, (0001), of Al₀.₂₅Ga₀.₇₅N under Al₂O₃ (started beside O207), from the valence edge of Al₀.₂₅Ga₀.₇₅N"], "about": "Plane-wave PAW DFT, with waves that fade out about a cutoff of 510 eV and end at 561, the one k-point (¼, ¼, ¼) and 0.01 eV of Gaussian smearing. The meta-GGA r²SCAN and the screened hybrid HSE06 each relaxed all the atoms, at a fixed lattice. Each cell is a periodic stack of 200 to 350 atoms or so, and a charge's images are corrected for in a model of layered dielectrics. Each charge has the lowest form that a search found near that site with the charge kept at the defect. Where a level lies outside the stack's gap, one of its charges is only metastable, and may lie several eV over a form that gives its carrier to the bands. A layer's band edges are calculated apart, in the same functional on a k-mesh, and lined up by the potential at its inner atoms. They are the bulk material's, and lack a thin layer's confinement, though a monolayer's are those of the lone sheet. A crystal's have r²SCAN's shift from spin–orbit coupling, which nothing else has, and a glass's lie in the tails of its bands. Against 10 measured levels of dangling bonds at Si and SiC under SiO₂, HSE06 was 0.58 eV off on average (28% of the gap). That failed our check, as it did no better between like cases than predicting no change. On Si its +1/0 levels were on average 0.31 eV too low (28%), and its 0/−1 levels 0.13 eV too high (12%). On SiC those of a C adatom over a second-layer C, which may not be the measured centre, were 2.01 eV too high (62%). On the hollow site, which was tried afterwards, its +1/0 level was 0.43 eV too low (13%), and its 0/−1 level 0.92 eV too high (28%). Against 46 measured levels of main-group defects in bulk crystals, placed in the middle of such stacks' channels, HSE06 gave a value for 43, and was 0.13 eV off on average (7% of the gap). That missed our marks, but beat predicting no change between like cases. Against 24 measured levels of transition metals placed likewise, HSE06 was 0.18 eV off on average (13% of the gap). That passed our check. Against 9 measured levels in insulators, which are less surely assigned, HSE06 gave a value for 7, and was 0.54 eV off on average (8% of the insulator's calculated gap), mostly too low. That missed our marks, but beat predicting no change between like cases. Against 36 measured valence offsets at insulators, HSE06 was 0.73 eV off on average (36% of their size), mostly too low. That missed our marks, but beat predicting no change between like cases. HSE06's isotropic hyperfine couplings were a median of 22% from 9 measured ones. That missed our marks, but beat predicting no change between like cases. On Al₂O₃ on Al₀.₂₅Ga₀.₇₅N(0001): The disorder of so small a cell leaves a built-in field of about 0.6 V/nm in the film, in HSE06, which shifts its levels with depth. The Al₂O₃ has partly ordered, following the crystal, with its O in five planes, so it is no true glass, though its band edges are taken as the glass's."}], "members": [{"member": "0%: interstitial O, in charge 0, 3.8 Å into the amorphous Al₂O₃ from interface 1, the Ga face, (0001), of GaN under Al₂O₃; in charge −1, 3.7 Å into the amorphous Al₂O₃ from interface 1, the Ga face, (0001), of GaN under Al₂O₃ (started beside O207), from the valence edge of GaN", "note": "In HSE06 these two charges are never the lowest together.", "HSE06": 1.36, "HISS": 1.76, "TASK": 0.58, "r²SCAN": 0.57}, {"member": "25%: interstitial O, in charge 0, 3.8 Å into the amorphous Al₂O₃ from interface 1, the Ga face, (0001), of Al₀.₂₅Ga₀.₇₅N under Al₂O₃; in charge −1, 3.7 Å into the amorphous Al₂O₃ from interface 1, the Ga face, (0001), of Al₀.₂₅Ga₀.₇₅N under Al₂O₃ (started beside O207), from the valence edge of Al₀.₂₅Ga₀.₇₅N", "note": "In HSE06 these two charges are never the lowest together.", "HSE06": 1.74, "HISS": 2.23, "TASK": 0.85, "r²SCAN": 0.9}], "agreement": {"margin": 0.05, "HISS against HSE06": {"on_each_member's_sign": {"agree": 2, "disagree": 0}, "on_each_pair's_order": {"agree": 1, "disagree": 0}, "mean_difference": 0.445, "mean_absolute_difference_as_percent_of_the_mean_size": 28.7, "mean_absolute_difference_in_changes_between_members_as_percent_of_their_mean_size": 23.7}, "TASK against HSE06": {"on_each_member's_sign": {"agree": 2, "disagree": 0}, "on_each_pair's_order": {"agree": 1, "disagree": 0}, "mean_difference": -0.835, "mean_absolute_difference_as_percent_of_the_mean_size": 53.9, "mean_absolute_difference_in_changes_between_members_as_percent_of_their_mean_size": 28.9}, "r²SCAN against HSE06": {"on_each_member's_sign": {"agree": 2, "disagree": 0}, "on_each_pair's_order": {"agree": 1, "disagree": 0}, "mean_difference": -0.815, "mean_absolute_difference_as_percent_of_the_mean_size": 52.6, "mean_absolute_difference_in_changes_between_members_as_percent_of_their_mean_size": 13.2}}}, {"quantity": "the level 0/−2, in eV over the valence edge that each member names", "methods_and_checks": [{"for": ["0%: interstitial O, in charge 0, 3.8 Å into the amorphous Al₂O₃ from interface 1, the Ga face, (0001), of GaN under Al₂O₃; in charge −2, 3.7 Å into the amorphous Al₂O₃ from interface 1, the Ga face, (0001), of GaN under Al₂O₃ (started beside O207), from the valence edge of GaN"], "about": "Plane-wave PAW DFT, with waves that fade out about a cutoff of 510 eV and end at 561, the one k-point (¼, ¼, ¼) and 0.01 eV of Gaussian smearing. The meta-GGA r²SCAN and the screened hybrid HSE06 each relaxed all the atoms, at a fixed lattice. Each cell is a periodic stack of 200 to 350 atoms or so, and a charge's images are corrected for in a model of layered dielectrics. Each charge has the lowest form that a search found near that site with the charge kept at the defect. Where a level lies outside the stack's gap, one of its charges is only metastable, and may lie several eV over a form that gives its carrier to the bands. A layer's band edges are calculated apart, in the same functional on a k-mesh, and lined up by the potential at its inner atoms. They are the bulk material's, and lack a thin layer's confinement, though a monolayer's are those of the lone sheet. A crystal's have r²SCAN's shift from spin–orbit coupling, which nothing else has, and a glass's lie in the tails of its bands. Against 10 measured levels of dangling bonds at Si and SiC under SiO₂, HSE06 was 0.58 eV off on average (28% of the gap). That failed our check, as it did no better between like cases than predicting no change. On Si its +1/0 levels were on average 0.31 eV too low (28%), and its 0/−1 levels 0.13 eV too high (12%). On SiC those of a C adatom over a second-layer C, which may not be the measured centre, were 2.01 eV too high (62%). On the hollow site, which was tried afterwards, its +1/0 level was 0.43 eV too low (13%), and its 0/−1 level 0.92 eV too high (28%). Against 46 measured levels of main-group defects in bulk crystals, placed in the middle of such stacks' channels, HSE06 gave a value for 43, and was 0.13 eV off on average (7% of the gap). That missed our marks, but beat predicting no change between like cases. Against 24 measured levels of transition metals placed likewise, HSE06 was 0.18 eV off on average (13% of the gap). That passed our check. Against 9 measured levels in insulators, which are less surely assigned, HSE06 gave a value for 7, and was 0.54 eV off on average (8% of the insulator's calculated gap), mostly too low. That missed our marks, but beat predicting no change between like cases. Against 36 measured valence offsets at insulators, HSE06 was 0.73 eV off on average (36% of their size), mostly too low. That missed our marks, but beat predicting no change between like cases. HSE06's isotropic hyperfine couplings were a median of 22% from 9 measured ones. That missed our marks, but beat predicting no change between like cases. On Al₂O₃ on GaN(0001): The disorder of so small a cell leaves a built-in field of about 0.9 V/nm in the film, in HSE06, which shifts its levels with depth. The Al₂O₃ has partly ordered, following the crystal, with its O in five planes, so it is no true glass, though its band edges are taken as the glass's."}, {"for": ["25%: interstitial O, in charge 0, 3.8 Å into the amorphous Al₂O₃ from interface 1, the Ga face, (0001), of Al₀.₂₅Ga₀.₇₅N under Al₂O₃; in charge −2, 3.7 Å into the amorphous Al₂O₃ from interface 1, the Ga face, (0001), of Al₀.₂₅Ga₀.₇₅N under Al₂O₃ (started beside O207), from the valence edge of Al₀.₂₅Ga₀.₇₅N"], "about": "Plane-wave PAW DFT, with waves that fade out about a cutoff of 510 eV and end at 561, the one k-point (¼, ¼, ¼) and 0.01 eV of Gaussian smearing. The meta-GGA r²SCAN and the screened hybrid HSE06 each relaxed all the atoms, at a fixed lattice. Each cell is a periodic stack of 200 to 350 atoms or so, and a charge's images are corrected for in a model of layered dielectrics. Each charge has the lowest form that a search found near that site with the charge kept at the defect. Where a level lies outside the stack's gap, one of its charges is only metastable, and may lie several eV over a form that gives its carrier to the bands. A layer's band edges are calculated apart, in the same functional on a k-mesh, and lined up by the potential at its inner atoms. They are the bulk material's, and lack a thin layer's confinement, though a monolayer's are those of the lone sheet. A crystal's have r²SCAN's shift from spin–orbit coupling, which nothing else has, and a glass's lie in the tails of its bands. Against 10 measured levels of dangling bonds at Si and SiC under SiO₂, HSE06 was 0.58 eV off on average (28% of the gap). That failed our check, as it did no better between like cases than predicting no change. On Si its +1/0 levels were on average 0.31 eV too low (28%), and its 0/−1 levels 0.13 eV too high (12%). On SiC those of a C adatom over a second-layer C, which may not be the measured centre, were 2.01 eV too high (62%). On the hollow site, which was tried afterwards, its +1/0 level was 0.43 eV too low (13%), and its 0/−1 level 0.92 eV too high (28%). Against 46 measured levels of main-group defects in bulk crystals, placed in the middle of such stacks' channels, HSE06 gave a value for 43, and was 0.13 eV off on average (7% of the gap). That missed our marks, but beat predicting no change between like cases. Against 24 measured levels of transition metals placed likewise, HSE06 was 0.18 eV off on average (13% of the gap). That passed our check. Against 9 measured levels in insulators, which are less surely assigned, HSE06 gave a value for 7, and was 0.54 eV off on average (8% of the insulator's calculated gap), mostly too low. That missed our marks, but beat predicting no change between like cases. Against 36 measured valence offsets at insulators, HSE06 was 0.73 eV off on average (36% of their size), mostly too low. That missed our marks, but beat predicting no change between like cases. HSE06's isotropic hyperfine couplings were a median of 22% from 9 measured ones. That missed our marks, but beat predicting no change between like cases. On Al₂O₃ on Al₀.₂₅Ga₀.₇₅N(0001): The disorder of so small a cell leaves a built-in field of about 0.6 V/nm in the film, in HSE06, which shifts its levels with depth. The Al₂O₃ has partly ordered, following the crystal, with its O in five planes, so it is no true glass, though its band edges are taken as the glass's."}], "members": [{"member": "0%: interstitial O, in charge 0, 3.8 Å into the amorphous Al₂O₃ from interface 1, the Ga face, (0001), of GaN under Al₂O₃; in charge −2, 3.7 Å into the amorphous Al₂O₃ from interface 1, the Ga face, (0001), of GaN under Al₂O₃ (started beside O207), from the valence edge of GaN", "HSE06": 1.12, "HISS": 1.42, "TASK": 0.44, "r²SCAN": 0.51}, {"member": "25%: interstitial O, in charge 0, 3.8 Å into the amorphous Al₂O₃ from interface 1, the Ga face, (0001), of Al₀.₂₅Ga₀.₇₅N under Al₂O₃; in charge −2, 3.7 Å into the amorphous Al₂O₃ from interface 1, the Ga face, (0001), of Al₀.₂₅Ga₀.₇₅N under Al₂O₃ (started beside O207), from the valence edge of Al₀.₂₅Ga₀.₇₅N", "HSE06": 1.57, "HISS": 1.93, "TASK": 0.85, "r²SCAN": 0.94}], "agreement": {"margin": 0.05, "HISS against HSE06": {"on_each_member's_sign": {"agree": 2, "disagree": 0}, "on_each_pair's_order": {"agree": 1, "disagree": 0}, "mean_difference": 0.33, "mean_absolute_difference_as_percent_of_the_mean_size": 24.5, "mean_absolute_difference_in_changes_between_members_as_percent_of_their_mean_size": 13.3}, "TASK against HSE06": {"on_each_member's_sign": {"agree": 2, "disagree": 0}, "on_each_pair's_order": {"agree": 1, "disagree": 0}, "mean_difference": -0.7, "mean_absolute_difference_as_percent_of_the_mean_size": 52.0, "mean_absolute_difference_in_changes_between_members_as_percent_of_their_mean_size": 8.9}, "r²SCAN against HSE06": {"on_each_member's_sign": {"agree": 2, "disagree": 0}, "on_each_pair's_order": {"agree": 1, "disagree": 0}, "mean_difference": -0.62, "mean_absolute_difference_as_percent_of_the_mean_size": 46.1, "mean_absolute_difference_in_changes_between_members_as_percent_of_their_mean_size": 4.4}}}, {"quantity": "the level −1/−2, in eV over the valence edge that each member names", "methods_and_checks": [{"for": ["0%: interstitial O, in charge −1, 3.7 Å into the amorphous Al₂O₃ from interface 1, the Ga face, (0001), of GaN under Al₂O₃; in charge −2, 3.7 Å into the amorphous Al₂O₃ from interface 1, the Ga face, (0001), of GaN under Al₂O₃ (started beside O207), from the valence edge of GaN"], "about": "Plane-wave PAW DFT, with waves that fade out about a cutoff of 510 eV and end at 561, the one k-point (¼, ¼, ¼) and 0.01 eV of Gaussian smearing. The meta-GGA r²SCAN and the screened hybrid HSE06 each relaxed all the atoms, at a fixed lattice. Each cell is a periodic stack of 200 to 350 atoms or so, and a charge's images are corrected for in a model of layered dielectrics. Each charge has the lowest form that a search found near that site with the charge kept at the defect. Where a level lies outside the stack's gap, one of its charges is only metastable, and may lie several eV over a form that gives its carrier to the bands. A layer's band edges are calculated apart, in the same functional on a k-mesh, and lined up by the potential at its inner atoms. They are the bulk material's, and lack a thin layer's confinement, though a monolayer's are those of the lone sheet. A crystal's have r²SCAN's shift from spin–orbit coupling, which nothing else has, and a glass's lie in the tails of its bands. Against 10 measured levels of dangling bonds at Si and SiC under SiO₂, HSE06 was 0.58 eV off on average (28% of the gap). That failed our check, as it did no better between like cases than predicting no change. On Si its +1/0 levels were on average 0.31 eV too low (28%), and its 0/−1 levels 0.13 eV too high (12%). On SiC those of a C adatom over a second-layer C, which may not be the measured centre, were 2.01 eV too high (62%). On the hollow site, which was tried afterwards, its +1/0 level was 0.43 eV too low (13%), and its 0/−1 level 0.92 eV too high (28%). Against 46 measured levels of main-group defects in bulk crystals, placed in the middle of such stacks' channels, HSE06 gave a value for 43, and was 0.13 eV off on average (7% of the gap). That missed our marks, but beat predicting no change between like cases. Against 24 measured levels of transition metals placed likewise, HSE06 was 0.18 eV off on average (13% of the gap). That passed our check. Against 9 measured levels in insulators, which are less surely assigned, HSE06 gave a value for 7, and was 0.54 eV off on average (8% of the insulator's calculated gap), mostly too low. That missed our marks, but beat predicting no change between like cases. Against 36 measured valence offsets at insulators, HSE06 was 0.73 eV off on average (36% of their size), mostly too low. That missed our marks, but beat predicting no change between like cases. HSE06's isotropic hyperfine couplings were a median of 22% from 9 measured ones. That missed our marks, but beat predicting no change between like cases. On Al₂O₃ on GaN(0001): The disorder of so small a cell leaves a built-in field of about 0.9 V/nm in the film, in HSE06, which shifts its levels with depth. The Al₂O₃ has partly ordered, following the crystal, with its O in five planes, so it is no true glass, though its band edges are taken as the glass's."}, {"for": ["25%: interstitial O, in charge −1, 3.7 Å into the amorphous Al₂O₃ from interface 1, the Ga face, (0001), of Al₀.₂₅Ga₀.₇₅N under Al₂O₃; in charge −2, 3.7 Å into the amorphous Al₂O₃ from interface 1, the Ga face, (0001), of Al₀.₂₅Ga₀.₇₅N under Al₂O₃ (started beside O207), from the valence edge of Al₀.₂₅Ga₀.₇₅N"], "about": "Plane-wave PAW DFT, with waves that fade out about a cutoff of 510 eV and end at 561, the one k-point (¼, ¼, ¼) and 0.01 eV of Gaussian smearing. The meta-GGA r²SCAN and the screened hybrid HSE06 each relaxed all the atoms, at a fixed lattice. Each cell is a periodic stack of 200 to 350 atoms or so, and a charge's images are corrected for in a model of layered dielectrics. Each charge has the lowest form that a search found near that site with the charge kept at the defect. Where a level lies outside the stack's gap, one of its charges is only metastable, and may lie several eV over a form that gives its carrier to the bands. A layer's band edges are calculated apart, in the same functional on a k-mesh, and lined up by the potential at its inner atoms. They are the bulk material's, and lack a thin layer's confinement, though a monolayer's are those of the lone sheet. A crystal's have r²SCAN's shift from spin–orbit coupling, which nothing else has, and a glass's lie in the tails of its bands. Against 10 measured levels of dangling bonds at Si and SiC under SiO₂, HSE06 was 0.58 eV off on average (28% of the gap). That failed our check, as it did no better between like cases than predicting no change. On Si its +1/0 levels were on average 0.31 eV too low (28%), and its 0/−1 levels 0.13 eV too high (12%). On SiC those of a C adatom over a second-layer C, which may not be the measured centre, were 2.01 eV too high (62%). On the hollow site, which was tried afterwards, its +1/0 level was 0.43 eV too low (13%), and its 0/−1 level 0.92 eV too high (28%). Against 46 measured levels of main-group defects in bulk crystals, placed in the middle of such stacks' channels, HSE06 gave a value for 43, and was 0.13 eV off on average (7% of the gap). That missed our marks, but beat predicting no change between like cases. Against 24 measured levels of transition metals placed likewise, HSE06 was 0.18 eV off on average (13% of the gap). That passed our check. Against 9 measured levels in insulators, which are less surely assigned, HSE06 gave a value for 7, and was 0.54 eV off on average (8% of the insulator's calculated gap), mostly too low. That missed our marks, but beat predicting no change between like cases. Against 36 measured valence offsets at insulators, HSE06 was 0.73 eV off on average (36% of their size), mostly too low. That missed our marks, but beat predicting no change between like cases. HSE06's isotropic hyperfine couplings were a median of 22% from 9 measured ones. That missed our marks, but beat predicting no change between like cases. On Al₂O₃ on Al₀.₂₅Ga₀.₇₅N(0001): The disorder of so small a cell leaves a built-in field of about 0.6 V/nm in the film, in HSE06, which shifts its levels with depth. The Al₂O₃ has partly ordered, following the crystal, with its O in five planes, so it is no true glass, though its band edges are taken as the glass's."}], "members": [{"member": "0%: interstitial O, in charge −1, 3.7 Å into the amorphous Al₂O₃ from interface 1, the Ga face, (0001), of GaN under Al₂O₃; in charge −2, 3.7 Å into the amorphous Al₂O₃ from interface 1, the Ga face, (0001), of GaN under Al₂O₃ (started beside O207), from the valence edge of GaN", "note": "In HSE06 these two charges are never the lowest together.", "HSE06": 0.88, "HISS": 1.09, "TASK": 0.29, "r²SCAN": 0.45}, {"member": "25%: interstitial O, in charge −1, 3.7 Å into the amorphous Al₂O₃ from interface 1, the Ga face, (0001), of Al₀.₂₅Ga₀.₇₅N under Al₂O₃; in charge −2, 3.7 Å into the amorphous Al₂O₃ from interface 1, the Ga face, (0001), of Al₀.₂₅Ga₀.₇₅N under Al₂O₃ (started beside O207), from the valence edge of Al₀.₂₅Ga₀.₇₅N", "note": "In HSE06 these two charges are never the lowest together.", "HSE06": 1.4, "HISS": 1.62, "TASK": 0.85, "r²SCAN": 0.97}], "agreement": {"margin": 0.05, "HISS against HSE06": {"on_each_member's_sign": {"agree": 2, "disagree": 0}, "on_each_pair's_order": {"agree": 1, "disagree": 0}, "mean_difference": 0.215, "mean_absolute_difference_as_percent_of_the_mean_size": 18.9, "mean_absolute_difference_in_changes_between_members_as_percent_of_their_mean_size": 1.9}, "TASK against HSE06": {"on_each_member's_sign": {"agree": 2, "disagree": 0}, "on_each_pair's_order": {"agree": 1, "disagree": 0}, "mean_difference": -0.57, "mean_absolute_difference_as_percent_of_the_mean_size": 50.0, "mean_absolute_difference_in_changes_between_members_as_percent_of_their_mean_size": 7.7}, "r²SCAN against HSE06": {"on_each_member's_sign": {"agree": 2, "disagree": 0}, "on_each_pair's_order": {"agree": 1, "disagree": 0}, "mean_difference": -0.43, "mean_absolute_difference_as_percent_of_the_mean_size": 37.7, "mean_absolute_difference_in_changes_between_members_as_percent_of_their_mean_size": 0.0}}}]}